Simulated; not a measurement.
{"formula": "C7H4CoO2S", "space_group": "C2/c", "property": "orbital make-up of the electronic states", "method": {"name": "r²SCAN+rVV10, with Löwdin's projections of the states", "program": "our DFT code", "known_error": "In our tests on 61 crystals, our DFT code and VASP agreed within 0.05 eV on a centre and 1 point on a share nine times in ten, but another choice of orbitals often changes a share by 10 to 60% of itself, and typically moves a centre by 0.1 eV, or by 0.3 for an early metal's d and 0.7 for a metal's p."}, "notes": ["Our DFT code projects the states on free atoms' orbitals, made orthogonal by Löwdin's method, and our own script averages over energy, so counts and shares are approximate.", "A shell's centre is the mean energy of the middle 80% of its filled states, over all its element's atoms, and its marks are the means around their 10% and 90% points. Its count includes its share of the bonds, so a formally empty shell has one too.", "Energies are from the valence-band top, and states are counted down to −12 eV. A shell may have gaps between its marks, so its centre is a mean and needn't be a level. Weight in a distant band can pull a mark far out, and the centre too.", "The shares of the highest filled and the lowest empty state are means over any states that are degenerate with them. Those within 0.3 eV can differ, since a flatter band nearby can outweigh that state.", "The rest of the states lies in shells that aren't named, such as most elements' outer s, or in no orbital, as between the atoms. Most metals' empty p shells aren't projected on, so their neighbours' counts and shares take in part of that weight.", "The remaining notes are on the crystal's structure and ground state.", "Without a U, the gap in r²SCAN+rVV10 of a compound with moments on an open d shell can be several times too narrow.", "r²SCAN+rVV10 can choose the wrong magnetic order, or give one to a crystal that really has none."], "caution": "Some of these results are doubtful; see the notes after them.", "values": {"filled_shells": {"Co 3d": {"electrons_per_atom": 7.3, "centre_eV": -2.2, "lower_mark_eV": -4.8, "upper_mark_eV": -0.4}, "H 1s": {"electrons_per_atom": 0.7, "centre_eV": -6.55, "lower_mark_eV": -10.3, "upper_mark_eV": -4.1}, "C 2p": {"electrons_per_atom": 2.6, "centre_eV": -5.61, "lower_mark_eV": -9.8, "upper_mark_eV": -2.0}, "O 2p": {"electrons_per_atom": 4.7, "centre_eV": -5.23, "lower_mark_eV": -9.1, "upper_mark_eV": -2.2}, "S 3p": {"electrons_per_atom": 4.4, "centre_eV": -3.37, "lower_mark_eV": -6.4, "upper_mark_eV": -0.8}}, "shares_within_0.3_eV_of_the_valence_band_top_percent": {"Co 3d": 53, "S 3p": 30, "C 2p": 10, "O 2p": 4, "the rest": 3}, "shares_within_0.3_eV_of_the_conduction_band_bottom_percent": {"Co 3d": 77, "S 3p": 9, "C 2p": 6, "O 2p": 4, "the rest": 5}, "shares_of_the_highest_filled_state_percent": {"Co 3d": 57, "S 3p": 26, "C 2p": 9, "O 2p": 4, "the rest": 3}, "shares_of_the_lowest_empty_state_percent": {"Co 3d": 72, "C 2p": 10, "S 3p": 8, "O 2p": 3, "the rest": 6}}, "structure": {"cell": {"a": 27.707, "b": 7.582, "c": 6.563, "beta": 101.92}, "sites": [["Co", "8f", 0.2228, 0.0529, 0.496], ["H", "8f", 0.0064, 0.185, 0.5445], ["H", "8f", 0.0351, 0.4908, 0.6397], ["H", "8f", 0.0676, 0.0572, 0.067], ["H", "8f", 0.1247, 0.4484, 0.246], ["C", "8f", 0.0455, 0.2134, 0.5916], ["C", "8f", 0.0614, 0.3844, 0.6449], ["C", "8f", 0.0796, 0.0773, 0.6028], ["C", "8f", 0.1115, 0.419, 0.7055], ["C", "8f", 0.1301, 0.1102, 0.6625], ["C", "8f", 0.1461, 0.2844, 0.7111], ["C", "8f", 0.1989, 0.3358, 0.7667], ["O", "8f", 0.2112, 0.4485, 0.9083], ["O", "8f", 0.2298, 0.2706, 0.6666], ["S", "8f", 0.1705, 0.0735, 0.1829]], "relaxed_in": "r²SCAN+rVV10", "starting_structure": "a measured one from the Crystallography Open Database"}, "ground_state": {"method": "r²SCAN+rVV10", "program": "our DFT code", "energy_above_hull_meV_per_atom": 228, "magnetic_order": "antiferromagnetic"}, "notes_on_the_results": {"notes": ["What a shell has below the lowest energy that is counted, as in the 2s bands of N, O and F, is left out, so its count can be short. That limit may run through a band here, so the marks and centres of H 1s may depend on it."]}, "run_times": {"this_property": ["Our DFT code, r²SCAN+rVV10 single point with density of states (60 atoms, 4×4×4 k-mesh, 576-point k-mesh for the density of states, spin-polarised): 14 min on 16 vCPUs (AMD EPYC)."]}}